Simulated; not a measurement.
{"formula": "Tl2SeO4", "space_group": "Pnma", "property": "relaxed structure and ground state", "method": {"name": "r²SCANh", "program": "dft", "in_general": "The crystal is relaxed with density functional theory in a plane-wave PAW code, using r²SCANh, a hybrid of r²SCAN with a tenth of exact exchange, with spin. DFT starts from a learned potential's guess (PET-MAD or PET-OMat) where that lies near the starting structure, and from the starting structure too where the guess goes far. A few collinear magnetic orders are tried wherever a moment survives, and the relaxation keeps the starting symmetry unless such an order lowers it. All this is at 0 K, for perfectly ordered crystals, without zero-point energy, spin–orbit coupling, a Hubbard U or long-range dispersion forces. Here r²SCAN relaxes each crystal first and searches its magnetic orders. r²SCANh then relaxes it again on a coarser k-mesh, and its energy is corrected to the usual mesh by the change that r²SCAN shows between the two. That leaves an error of about 2 meV per atom in an insulator, and up to 20 in a metal. Where both functionals give a crystal no moments and a gap of over 0.15 eV, and r²SCAN shows that the coarser mesh displaces its structure, that is corrected in the same way.", "caveats": ["Spin–orbit coupling, which is left out, may narrow this gap. In our tests on 202 insulators with thallium, pooled over methods from PBE and r²SCAN to hybrids and G₀W₀, it took 0.15 eV off the gap in the median, and up to 1.0."]}, "structure": {"cell": {"a": 8.045, "b": 5.863, "c": 11.273}, "sites": [["Tl", "4c", 0.0113, 0.25, 0.2257], ["Tl", "4c", 0.324, 0.25, 0.9223], ["Se", "4c", 0.3004, 0.25, 0.5715], ["O", "4c", 0.2585, 0.25, 0.4282], ["O", "4c", 0.5009, 0.25, 0.5963], ["O", "8d", 0.2172, 0.0183, 0.6285]], "relaxed_in": "r²SCANh", "starting_structure": "a measured one from the Crystallography Open Database", "before_relaxation": {"space_group": "Pnma", "cell": {"a": 7.938, "b": 6.084, "c": 10.965}, "sites": [["Tl", "4c", 0.0017, 0.25, 0.2162], ["Tl", "4c", 0.3283, 0.25, 0.9164], ["Se", "4c", 0.2915, 0.25, 0.5784], ["O", "4c", 0.218, 0.25, 0.4399], ["O", "4c", 0.495, 0.25, 0.5768], ["O", "8d", 0.2202, 0.032, 0.6448]]}}, "values": {"volume_Å3_per_atom": 18.99, "density_g_per_cm3": 6.89, "formation_energy_eV_per_atom": -0.9, "band_gap_eV": 4.54, "least_direct_gap_eV": 4.61, "magnetic_order": "none"}, "measured": ["Measured at 30 K: a = 7.938 Å, b = 6.084 Å and c = 10.965 Å (Journal of Solid State Chemistry 177, 1127, 2004; COD 1533173). The relaxed volume is 0.4% larger. In the measured cell, the relaxed fractional coordinates put the farthest atom 0.35 Å from its measured place."], "notes_on_the_results": {"notes": ["Relaxed Tl₂SeO₄: space group Pnma, 28 atoms in the primitive cell, 18.99 Å³ per atom, 6.89 g/cm³", "Neighbours: Tl1 has 6 O at 2.67 to 3.03 Å [2 more O at 3.28 Å]. Tl2 has 5 O (1 at 2.61, 2 at 2.83 and 2 at 3.01 Å) [2 more O at 3.49 Å]. Se has 4 O (3 at 1.64 and 1 at 1.65 Å) [SeO₄ tetrahedron]. O1 has 1 Se at 1.65 Å and 4 Tl (1 at 2.67, 2 at 3.01 and 1 at 3.03 Å). O2 has 1 Se at 1.64 Å and 1 Tl at 2.61 Å (Se–O–Tl 166°). O3 has 1 Se at 1.64 Å and 3 Tl (1 at 2.83, 1 at 2.91 and 1 at 2.92 Å). The shortest Tl–Tl distance is 3.91 Å.", "DFT ends in this structure both from the starting structure and from a learned potential's guess. Those two relaxations were in r²SCAN, from whose result r²SCANh went on.", "Formation energy: −0.900 eV per atom, from hcp Tl (space group P6_3/mmc), trigonal Se (space group P3_121) and O₂ molecules.", "Magnetism: no moments.", "r²SCAN had relaxed the crystal to 18.91 Å³ per atom.", "Band gap (r²SCANh): 4.54 eV, indirect, from a point near k = (0.33, 0, 0) to a point near k = (0.5, 0.29, 0.03). The least direct gap is 4.61 eV, at a point near k = (0.36, 0, 0). Spin–orbit coupling, which is left out, may narrow this gap. In our tests on 202 insulators with thallium, pooled over methods from PBE and r²SCAN to hybrids and G₀W₀, it took 0.15 eV off the gap in the median, and up to 1.0. On this structure r²SCAN's gap is 3.85 eV, and its least direct gap is 3.90 eV. Here k is in the reciprocal axes of the conventional cell."]}, "run_times": {"this_calculation": ["The learned potential PET-MAD, first guess at the structure, which DFT may not use (28 atoms): 12 s on 4 vCPUs (AMD EPYC).", "r²SCAN single point, 3 runs (28 atoms): from 14 s (8 k-points) to 43 s (24 k-points, spin-polarised) on 4 vCPUs, summing to 1.7 min.", "r²SCAN single point (28 atoms, 80 k-points): 15 s on 16 vCPUs (AMD EPYC).", "r²SCAN relaxation, 4 runs (28 atoms): from 9 s (12 k-points, 3 steps) to 30 s (16 k-points, 9 steps) on 16 vCPUs (AMD EPYC), summing to 77 s.", "r²SCANh relaxation (28 atoms, 8 k-points, 7 steps): 51 s on 16 vCPUs (AMD EPYC).", "r²SCAN single point with band energies, 3 runs (28 atoms, 16 k-points): from 11 s (bands at 13 k-points) to 38 s (bands at 60 k-points) on 16 vCPUs (Intel Xeon), summing to 64 s.", "r²SCANh single point with band energies (28 atoms, 18 k-points, bands at 2 k-points): 54 s on 16 vCPUs (AMD EPYC).", "Together these used 77 vCPU-minutes."]}}